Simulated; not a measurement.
{"formula": "Ba5In2Al2IrO13Cl", "space_group": "P6_3/mmc", "property": "phonon spectrum", "method": {"name": "harmonic phonons by finite displacements in r²SCAN", "program": "Our DFT code for the forces and phonopy 4.13 for the interpolation, with our own scripts for the force constants and sums", "known_error": "In our tests of r²SCAN, 11 of 136 crystals with a measured structure had an imaginary mode, and in 7 crystals whose lowest mode was at 20i to 73i cm⁻¹, VASP's lay within 9 cm⁻¹ of it."}, "notes": ["The force constants are from frozen waves at 6 distinct wavevectors, on a superlattice that is at least 11 Å across.", "Its magnetic state has less symmetry than its space group, as has any distortion that comes with it, which can split modes, and where it makes two kinds of one named point, the softer is listed.", "The LO–TO splitting is from Born charges and ε∞ found by perturbation theory in our DFT code with PBEsol+U, on the crystal as relaxed in PBEsol+U, with a U of 2.5 eV on Ir, so the longitudinal modes and the highest frequency are less sure than the rest.", "The zone's boundary is listed only where a wave doubles the cell.", "The dispersion's lines are in the reciprocal axes of the conventional cell, and run from Γ up to the wave that doubles the primitive cell. A point with * is interpolated, which is least sure for the lowest branches, and can make a real mode imaginary. At ζ = 0 the longitudinal modes have their shift for that direction. The moments make some equivalent directions unlike. Each line is only one of those, and its indices don't say which. Only the lowest and the highest modes are listed, and … stands for the rest.", "A negative frequency is an imaginary one.", "The values leave out spin–orbit coupling.", "The remaining notes are on the crystal's structure and ground state.", "With spin–orbit coupling a gap in r²SCAN is usually too narrow, so it needn't be nearer the real one than the gap without.", "The magnetic orders were compared without spin–orbit coupling, which is strong on Ir, and can change which is lowest.", "r²SCAN can choose the wrong magnetic order, or give one to a crystal that really has none."], "caution": "Some of these results are doubtful; see the notes after them.", "values": {"has_imaginary_modes": true, "most_imaginary_frequency_cm-1": -52, "most_imaginary_at": "Γ", "highest_frequency_cm-1": 1003, "optical_frequencies_at_gamma_cm-1": [-52, -52, -52, -51, -44, -44, -37, -37, 10, 11, 26, 26, 37, 37, 38, 39, 57, 57, 57, 57, 66, 72, 72, 73, 76, 80, 80, 87, 89, 89, 91, 91, 91, 91, 91, 97, 100, 102, 104, 104, 104, 104, 104, 108, 108, 108, 108, 117, 120, 120, 123, 128, 128, 136, 136, 142, 142, 153, 157, 157, 180, 196, 199, 199, 206, 206, 212, 212, 223, 223, 223, 225, 225, 232, 234, 260, 270, 270, 271, 271, 277, 277, 280, 280, 281, 326, 326, 326, 326, 327, 328, 328, 328, 345, 349, 358, 358, 358, 359, 365, 403, 424, 424, 425, 425, 439, 439, 439, 439, 457, 459, 473, 486, 521, 521, 523, 523, 545, 545, 546, 546, 571, 571, 610, 639, 653, 653, 764, 764, 764, 764, 764, 764, 765, 765, 827, 841, 865, 865, 981, 1003], "frequencies_at_zone_boundary_cm-1": {"A": [-52, -52, -49, -49, -48, -48, -37, -37, 16, 16, 16, 16, 23, 23, 23, 23, 39, 39, 56, 56, 56, 56, 59, 59, 60, 60, 79, 79, 86, 86, 86, 86, 87, 87, 91, 91, 91, 91, 100, 100, 104, 104, 104, 104, 108, 108, 108, 108, 113, 113, 120, 120, 125, 125, 130, 130, 130, 130, 151, 151, 151, 151, 162, 162, 199, 199, 209, 209, 209, 209, 218, 218, 224, 224, 224, 224, 236, 236, 270, 270, 270, 270, 279, 279, 279, 279, 287, 287, 326, 326, 326, 326, 328, 328, 328, 328, 347, 347, 358, 358, 358, 358, 404, 404, 424, 424, 424, 424, 439, 439, 439, 439, 458, 458, 486, 486, 521, 521, 523, 523, 545, 545, 546, 546, 571, 571, 639, 639, 653, 653, 764, 764, 764, 764, 765, 765, 765, 765, 841, 841, 865, 865, 1003, 1003], "M": [-49, -40, 44, 48, 49, 50, 50, 57, 60, 61, 62, 62, 62, 65, 69, 71, 73, 75, 75, 76, 77, 79, 81, 81, 82, 85, 86, 90, 91, 94, 97, 99, 99, 103, 111, 112, 114, 114, 116, 117, 117, 118, 118, 122, 124, 130, 130, 133, 139, 142, 154, 155, 157, 157, 158, 159, 166, 167, 175, 176, 176, 182, 192, 198, 200, 205, 209, 212, 213, 220, 220, 221, 223, 223, 227, 234, 235, 239, 244, 244, 245, 246, 249, 249, 253, 263, 282, 297, 305, 315, 322, 322, 325, 325, 341, 345, 357, 362, 362, 374, 377, 387, 390, 393, 424, 425, 426, 427, 435, 436, 440, 441, 444, 444, 468, 468, 515, 515, 539, 540, 545, 545, 563, 564, 568, 573, 616, 620, 636, 636, 763, 764, 764, 764, 790, 790, 821, 823, 832, 837, 845, 849, 972, 972], "L": [-45, -45, 47, 47, 49, 49, 55, 55, 59, 59, 62, 62, 63, 63, 72, 72, 73, 73, 75, 75, 76, 76, 81, 81, 84, 84, 86, 86, 96, 96, 98, 98, 99, 99, 112, 112, 116, 116, 117, 117, 118, 118, 119, 119, 129, 129, 133, 133, 136, 136, 149, 149, 156, 156, 166, 166, 166, 166, 176, 176, 178, 178, 196, 196, 201, 201, 208, 208, 220, 220, 222, 222, 224, 224, 230, 230, 235, 235, 241, 241, 247, 247, 251, 251, 257, 257, 289, 289, 312, 312, 322, 322, 325, 325, 342, 342, 362, 362, 364, 364, 384, 384, 392, 392, 425, 425, 427, 427, 436, 436, 441, 441, 444, 444, 468, 468, 515, 515, 539, 539, 545, 545, 563, 563, 571, 571, 618, 618, 636, 636, 763, 763, 764, 764, 790, 790, 822, 822, 835, 835, 847, 847, 972, 972]}, "dispersion_cm-1": {"(ζ, 0, 0)": {"ζ = 0": [-52, -52, -52, -51, -44, -38, -37, -37, 0, 0, 0, 10, 11, 26, 26, 37, 37, 38, 39, "…", 841, 865, 865, 981, 1003], "ζ = 1/4*": [-49, -41, 21, 35, 37, 37, 37, 43, 49, 50, 50, 54, 56, 60, 65, 69, 70, "…", 838, 853, 856, 976, 981], "ζ = 1/2": [-49, -40, 44, 48, 49, 50, 50, 57, 60, 61, 62, 62, 62, 65, 70, "…", 832, 837, 845, 849, 972, 972]}, "(ζ, ζ, 0)": {"ζ = 0": [-52, -52, -52, -51, -44, -37, -37, -37, 0, 0, 0, 10, 11, 26, 26, 37, 37, 38, "…", 841, 865, 865, 981, 1003], "ζ = 1/3*": [34, 34, 54, 54, 56, 60, 60, 61, 61, 67, 69, 70, 70, 74, 74, 76, 76, 78, "…", 835, 835, 840, 972, 972], "ζ = 1/2": [-49, -40, 44, 48, 49, 50, 50, 57, 60, 61, 62, 62, 62, 65, 70, "…", 832, 837, 845, 849, 972, 972]}, "(0, 0, ζ)": {"ζ = 0": [-52, -52, -52, -51, -44, -44, -37, -37, 0, 0, 0, 10, 11, 26, 26, 37, 37, 38, "…", 841, 865, 865, 1000, 1003], "ζ = 1/4*": [-52, -52, -51, -50, -46, -45, -37, -37, 7, 7, 15, 15, 20, 23, 23, "…", 841, 865, 865, 1001, 1003], "ζ = 1/2": [-52, -52, -49, -49, -48, -48, -37, -37, 16, 16, 16, 16, 23, 23, 23, 23, 39, 39, 56, 56, 56, 56, 59, 59, 60, 60, 79, 79, 86, 86, "…", 764, 764, 765, 765, 765, 765, 841, 841, 865, 865, 1003, 1003]}}, "density_of_states": {"bin_width_cm-1": 100, "percent_of_modes": [23, 21, 17, 11, 8, 7, 3, 4, 4, 1, 0], "percent_imaginary": 1.3}, "mean_frequency_cm-1": null, "zero_point_energy_meV_per_atom": null, "vibrational_entropy_J_per_K_mol_atoms": null, "isochoric_heat_capacity_J_per_K_mol_atoms": null}, "structure": {"cell": {"a": 5.874, "c": 25.231}, "sites": [["Ba", "2b", 0, 0, 0.25], ["Ba", "4f", "1/3", "2/3", 0.0399], ["Ba", "4f", "1/3", "2/3", 0.6307], ["In", "4e", 0, 0, 0.1122], ["Al", "4f", "1/3", "2/3", 0.1817], ["Ir", "2a", 0, 0, 0], ["O", "2c", "1/3", "2/3", 0.25], ["O", "12k", 0.1548, 0.3096, 0.5474], ["O", "12k", 0.1734, 0.3468, 0.1551], ["Cl", "2d", "1/3", "2/3", 0.75]], "relaxed_in": "r²SCAN", "starting_structure": "a measured one from the Crystallography Open Database"}, "ground_state": {"method": "r²SCAN", "program": "our DFT code", "energy_above_hull_meV_per_atom": 0, "magnetic_order": "antiferromagnetic"}, "notes_on_the_results": {"notes": ["There are imaginary modes at 6 of the 6 wavevectors that were calculated. The lowest calculated mode is 52i cm⁻¹ at Γ. It has 91% of its kinetic energy on O. O moves furthest. So the crystal would distort at 0 K, unless zero-point motion prevents it. Heat can make such a structure stable, which harmonic phonons can't show.", "The optical frequencies at Γ are without the shift of the longitudinal modes, which takes none above the highest.", "The sums over the modes don't count as values, since they need every mode to be real. With every imaginary mode, which is 1.3% of all, taken as a real one of the same size, the sums over the zone give a mean frequency of 295 cm⁻¹, a zero-point energy of 55.0 meV per atom, and at 298 K an entropy of 27.5 and a heat capacity of 20.3 J/(K·mol of atoms). The lowest gap in the spectrum runs from 404 to 421 cm⁻¹.", "The forces are those of its calculated antiferromagnetic order at 0 K.", "The remaining notes are on the crystal's structure and ground state.", "The ground state's band edges weren't searched for again with spin–orbit coupling, so its gap with that may be too wide.", "Without a U, the gap in r²SCAN of a compound with moments on an open d shell can be several times too narrow.", "By the formula's charges, its Ir has four 5d electrons, and in an octahedron spin–orbit coupling usually leaves such an ion with no moment (J = 0). So the real crystal may well have no moments on Ir, and no order of them. In our tests K₂OsBr₆ and Ba₂YIrO₆ kept their moments even with the coupling, though both are really non-magnetic (Warzanowski et al., doi:10.1103/PhysRevB.108.125120, 2023; and Hammerath et al., arXiv:1707.06027, 2017)."]}, "run_times": {"this_property": ["Our DFT code, r²SCAN single point, 70 runs (96 atoms, 48 k-points, spin-polarised): 2.4 to 7.5 min each on 16 vCPUs (AMD EPYC), summing to 4.6 h.", "Our DFT code, r²SCAN single point, 120 runs (192 atoms, 24 k-points, spin-polarised): 2.9 to 14 min each on 32 vCPUs (AMD EPYC), summing to 8.7 h.", "Our DFT code, PBEsol+U single point, 4 runs (96 atoms, spin-polarised): from 26 s (8 k-points) to 83 s (48 k-points) on 16 vCPUs (AMD EPYC), summing to 3.5 min.", "Our DFT code, PBEsol+U search for the lowest filling of the orbitals (96 atoms, 4 k-points, spin-polarised, light settings): 1.8 min on 16 vCPUs (AMD EPYC).", "Our DFT code, PBEsol+U relaxation (96 atoms, 18 k-points, spin-polarised, 10 steps): 2.0 min on 16 vCPUs (AMD EPYC).", "Our DFT code, PBEsol+U single point with band energies, 2 runs (96 atoms, 30 k-points, spin-polarised): 2.8 min (bands at 38 k-points) and 3.1 min (bands at 43 k-points) on 16 vCPUs (AMD EPYC).", "Our DFT code, PBEsol+U DFPT permittivity and Born charges with their ground state (96 atoms, 18 k-points, further k-points of its own for the field's response, spin-polarised): 4.7 min on 16 vCPUs (AMD EPYC).", "phonopy, phonon spectrum and thermal properties from given force constants (48 atoms): 17 s on 4 vCPUs (Intel Xeon).", "phonopy, phonon density of states from given force constants (48 atoms): 5 s on 4 vCPUs (Intel Xeon).", "phonopy, phonon dispersion from given force constants (48 atoms): 2 s on 4 vCPUs (Intel Xeon).", "Together these used 356 vCPU-hours."]}}